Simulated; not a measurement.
{"formula": "Sr2TaO4", "space_group": "I4/mmm", "property": "band gap", "method": {"name": "HSE06, without phonons or spin–orbit coupling", "program": "dft", "known_error": "In our tests HSE06 left no gap in two magnets that are measured to have one of about 1 eV or more."}, "notes": ["The calculation keeps the crystal's symmetry, so it could miss a gap that needs orbitals or charges to order, or atoms to pair.", "Spin–orbit coupling, which is left out, can open a gap in a partly filled 4d or 5d shell.", "An atomic sphere holds only a third to three quarters of a 4d or 5d ion's spin.", "The remaining notes are on the crystal's structure and ground state.", "Without a U, r²SCAN can turn an insulating oxide or halide with moments into a metal.", "r²SCAN can give a metal moments that are too large, or that the real one lacks, and can choose the wrong order."], "values": {"band_gap_eV": 0.0, "sizes_of_the_largest_moments_within_atomic_spheres_μB": {"Ta": 0.2}}, "structure": {"cell": {"a": 4.005, "c": 12.707}, "sites": [["Sr", "4e", 0, 0, 0.3531], ["Ta", "2a", 0, 0, 0], ["O", "4c", 0, 0.5, 0], ["O", "4e", 0, 0, 0.1627]], "relaxed_in": "r²SCAN", "starting_structure": "a calculated one from the Alexandria database"}, "ground_state": {"method": "r²SCAN", "program": "dft", "energy_above_hull_meV_per_atom": 88, "band_gap_eV": 0.0, "band_gap_with_spin_orbit_eV": 0.0, "magnetic_order": "antiferromagnetic"}, "run_times": {"this_property": ["HSE06 single point with band energies (14 atoms, 147 k-points, bands at 5 k-points, spin-polarised): 5.4 min on 16 vCPUs (AMD EPYC).", "HSE06 single point with band energies (14 atoms, 147 k-points, bands at 5 k-points, spin-polarised): 4.2 min on 32 vCPUs (AMD EPYC).", "PBEsol+U single point, 4 runs (14 atoms, 16 k-points, spin-polarised): 6 to 24 s each on 4 vCPUs (AMD EPYC), summing to 52 s.", "PBEsol+U search for the lowest filling of the orbitals (14 atoms, 16 k-points, spin-polarised, light settings): 96 s on 4 vCPUs (AMD EPYC).", "HSE06 single point with band energies, with its SCF unconverged (14 atoms, 147 k-points, bands at 5 k-points, spin-polarised): 71 s on 32 vCPUs (AMD EPYC).", "Together these used 4.5 vCPU-hours."]}}